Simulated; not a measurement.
{"formula": "CaMg(AsO4)F", "space_group": "C2/c", "property": "point defect", "of": {"defect": "Gd on Ca's site"}, "method": {"name": "HSE06 supercell at one k-point, with the atoms held where r²SCAN left them after a search in PBEsol, and corrected for its size, with the 4f electrons of Gd held in the core, as many as Gd³⁺ has", "program": "VASP 6.6.1, with our DFT code for the band gap and the permittivities, and pydefect 0.10.1 for the correction", "known_error": "This sort of defect wasn't checked systematically, but donors' levels deeper than 0.1 eV were 0.3 eV from measured ones on average, and anion vacancies' 0.5 eV; any level at which the 4f shell of Gd gains or loses an electron is missing, and so is any charge that needs one."}, "notes": ["Charges from +1 to −1 were calculated, in a supercell of 80 atoms whose images lie 10.0 Å apart. There, at one mean-value k-point, away from Γ, VASP relaxed eleven defect structures with PBEsol, and then, with r²SCAN, the best at each charge that the defect held. A relaxation stops, often at its first step in the second functional, once it is predicted to gain under 4 meV more in the first or 8 meV in the second, and that gain is counted. One that runs out of steps may have up to 50 meV left. The size correction (after Kumagai and Oba) uses a static permittivity of 7.9 to 15.1 by axis.", "The 4f electrons of Gd are held in the core, so any band edge, level or trapping that they would bring is left out.", "This Gd has its usual valence at a charge of +1, so at −1 the last electrons may be trapped on the host's atoms beside it. Only the nearest neighbours are listed, so longer bonds may be left out.", "The remaining notes are on the crystal's structure and ground state.", "The gap in r²SCAN is typically 20 to 30% too narrow, by our tests."], "caution": "Some of these results are doubtful; see the notes after them.", "structure": {"cell": {"a": 6.698, "b": 8.944, "c": 7.066, "beta": 113.42}, "sites": [["Ca", "4e", 0, 0.3322, 0.25], ["Mg", "4a", 0, 0, 0], ["As", "4e", 0, 0.6787, 0.25], ["O", "8f", 0.1133, 0.2152, 0.6203], ["O", "8f", 0.179, 0.438, 0.9231], ["F", "4e", 0, 0.0818, 0.25]], "relaxed_in": "r²SCAN", "starting_structure": "a calculated one from the Materials Project"}, "values": {"host_band_gap_eV": 6.32, "stable_charges": [1, -1], "transition_levels": [{"charges": "+1/-1", "above_valence_band_eV": 5.2, "below_conduction_band_eV": 1.12}]}, "ground_state": {"method": "r²SCAN", "program": "our DFT code", "energy_above_hull_meV_per_atom": 0, "magnetic_order": "none"}, "notes_on_the_results": {"notes": ["VASP then ran HSE06 on three of the defect's structures and on the perfect cell, with the atoms held. Those are the states that were stable in r²SCAN or might become so, and the hybrid hasn't tested any other charge. The valence-band top is the perfect cell's highest level, moved by r²SCAN's step from its k-point to the true top, and the gap of 6.3 eV is HSE06's by our DFT code.", "As the Fermi level rises through the gap, the defect's charge goes from +1 to −1. (+1/−1) lies 5.20 eV above the valence-band top and 1.12 eV below the conduction-band bottom. It takes more than one electron at once (negative U), and there the charge 0 lies 0.43 eV higher.", "Counting from the valence-band top, the study from r²SCAN's energies, in the same gap, has (+1/0) at 4.70 eV; (0/−1) unsettled at 5.55 eV. That study's energy at a charge of 0 isn't plain r²SCAN's, whose self-interaction tends to spread a carrier. The trapped electron's energy is taken from its orbital, as calculated in the same structure without that carrier. Not all of that study's levels are settled.", "At a charge of +1, it has 1 F at 2.27 Å and 6 O at 2.36 to 2.52 Å, where Ca had 1 F at 2.24 Å and 6 O at 2.42 to 2.63 Å. At a charge of −1, it has 5 O at 2.11 to 2.50 Å and 1 F at 2.33 Å, where Ca had 1 F at 2.24 Å and 6 O at 2.42 to 2.63 Å (of which 1 O is now 2.99 Å away), and lies 0.3 Å off the site, and one O atom has moved 0.9 Å off its site.", "With self-interaction taken out, the study in r²SCAN traps an electron 1.62 eV from the conduction-band bottom, at a charge of 0. Methods can differ by half an eV or more on such a carrier, even on one structure.", "HSE06 often makes so wide a gap too narrow, by a few tenths of an eV or, in the widest, by over 2 eV, so levels may lie further from one edge or both than is given, and one just inside the true gap may be missed.", "The remaining notes are on the crystal's structure and ground state.", "The crystal's relaxation began in space group Cc with 16 atoms in the primitive cell, and ended within 0.03 Å of the higher symmetry of space group C2/c."]}, "run_times": {"this_property": ["Our DFT code, r²SCAN single point (16 atoms, 48 k-points): 9 s on 4 vCPUs (AMD EPYC).", "Our DFT code, HSE06 single point (16 atoms, 30 k-points): 26 s on 16 vCPUs (AMD EPYC).", "Our DFT code, r²SCAN single point with band energies (16 atoms, 120 k-points, bands at 4 k-points): 17 s on 4 vCPUs (AMD EPYC).", "Our DFT code, r²SCAN DFPT Γ-point phonons, permittivity and Born charges with their ground state (16 atoms, 48 k-points, further k-points of its own for the field's response): 34 s on 16 vCPUs (AMD EPYC).", "pydefect, finite-size charge corrections, 20 runs: 2 to 3 s each on 4 vCPUs (AMD EPYC), summing to 49 s.", "Its runs, timed or not, include those on the perfect crystal, and the semilocal search for the defect's structures."]}}